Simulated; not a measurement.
{"formula": "Ba2MgSe3", "space_group": "Pnma", "property": "Bader charges", "method": {"name": "r²SCAN+rVV10, with Bader's analysis of the density", "program": "our DFT code", "known_error": "In our tests on over 100 crystals, our DFT code's and VASP's mean charges of an element differed by 0.01 e in the median, and by about 0.3 e at most, in perchlorates, where our DFT code's match a calculation with all the electrons."}, "notes": ["Sites are numbered by element in the order of the structure's list, and are given only where an element's atoms differ by 0.05 e or more.", "A Bader charge is not an oxidation state: in a salt it's usually smaller, and in an alloy it also counts how the atoms share the space.", "Our own script averages the atoms' charges, and gives any maximum of the density on a bond between two like atoms of a non-metal or metalloid to those atoms.", "The remaining notes are on the crystal's structure and ground state.", "The gap in r²SCAN+rVV10 is typically 20 to 30% too narrow, by our tests."], "structure": {"cell": {"a": 9.201, "b": 4.477, "c": 17.824}, "sites": [["Ba", "4c", 0.08, 0.25, 0.2137], ["Ba", "4c", 0.2363, 0.25, 0.9563], ["Mg", "4c", 0.1247, 0.25, 0.6319], ["Se", "4c", 0.0066, 0.25, 0.4018], ["Se", "4c", 0.1822, 0.25, 0.7728], ["Se", "4c", 0.3762, 0.25, 0.5723]], "relaxed_in": "r²SCAN+rVV10", "starting_structure": "a calculated one from the Alexandria database"}, "values": {"mean_charges_e": {"Ba": 1.45, "Mg": 1.63, "Se": -1.51}, "charges_of_unlike_sites_e": {"Se1": -1.56, "Se2": -1.49, "Se3": -1.48}, "mean_basin_volumes_Å3": {"Ba": 27.9, "Mg": 6.6, "Se": 40.4}}, "ground_state": {"method": "r²SCAN+rVV10", "program": "our DFT code", "energy_above_hull_meV_per_atom": 0, "magnetic_order": "none"}, "run_times": {"this_property": ["Our DFT code, r²SCAN+rVV10 single point with Bader charges (24 atoms, 56 k-points): 30 s on 16 vCPUs (AMD EPYC)."]}}